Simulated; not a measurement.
{"formula": "CeCdAsO", "space_group": "P4/nmm", "property": "band gap and magnetic moments under pressure", "method": {"name": "r²SCAN, from cells of slightly less and more volume with the shape and atoms relaxed, at 0 K", "program": "dft", "known_error": "In our tests of r²SCAN on nine mostly stiff crystals without moments, the gap's dE/d ln V was on average 1.0 eV from the measured one and its dE/dP 7 meV per GPa, though a soft crystal's error per GPa can be many times that, and those tests say nothing of a magnet's slopes."}, "notes": ["The remaining notes are on the crystal's structure and ground state.", "r²SCAN leaves the 4f electron of trivalent Ce at the Fermi level, which can make an insulator a metal. A partly filled 4f shell has several states in r²SCAN, and a calculation can end in one that is up to 0.1 eV per atom above the lowest.", "Beside the open 4f shell of trivalent Ce, Eu or Yb, the gap in r²SCAN usually opens at the 4f levels, and was 4 to 8 times too narrow in our tests on five oxides.", "r²SCAN can choose the wrong magnetic order, or give one to a crystal that really has none."], "caution": "The crystal's structure or ground state is in some doubt; see the notes after the results.", "structure": {"origin_choice": 2, "cell": {"a": 4.194, "c": 9.238}, "sites": [["Ce", "2c", 0.25, 0.25, 0.3769], ["Cd", "2a", 0.75, 0.25, 0], ["As", "2c", 0.25, 0.25, 0.8061], ["O", "2b", 0.75, 0.25, 0.5]], "relaxed_in": "r²SCAN", "starting_structure": "a measured one from the Crystallography Open Database"}, "values": {"gap_slope_with_pressure_meV_per_GPa": -54.1, "gap_slope_with_log_volume_eV": 3.56, "least_direct_gap_slope_with_log_volume_eV": 3.22, "log_moment_slope_with_log_volume": 0.19, "hydrostatic_bulk_modulus_GPa": 65.8}, "ground_state": {"method": "r²SCAN", "program": "dft", "energy_above_hull_meV_per_atom": 0, "band_gap_eV": 0.61, "magnetic_order": "antiferromagnetic", "kind_of_order_is_decided_in_this_method": false}, "notes_on_the_results": {"notes": ["With 2% less and more volume (steps of 0.02 in ln V), and the shape and atoms relaxed, in the same magnetic order, the pressure changes by +1.37 and −1.26 GPa, which is a bulk modulus of 65.8 GPa. Each 1% of volume changes a by 0.25% and c by 0.50%.", "The r²SCAN gap changes by −74 meV when squeezed and by +69 meV when stretched, so dE/d ln V is 3.56 eV and dE/dP is −54.1 meV per GPa.", "The least direct gap changes by −67 meV when squeezed and by +61 meV when stretched, so its dE/d ln V is 3.22 eV and its dE/dP is −48.9 meV per GPa.", "The integral of the spin density's size, which is 0.27 μB per atom, changes by −0.42% when squeezed and by +0.34% when stretched, so d ln m/d ln V is 0.19.", "The remaining notes are on the crystal's structure and ground state.", "The magnetic order is undecided, since the states that were compared may fill their orbitals differently.", "In its magnetic order, a distortion strains the crystal by up to 0.2% and shifts atoms by up to 0.03 Å, which is averaged out in the structure that is given."]}, "run_times": {"this_property": ["r²SCAN relaxation in a fixed cell, 9 runs (16 atoms, 126 k-points, spin-polarised): from 2.9 min (3 steps) to 14 min (6 steps) on 16 vCPUs (AMD EPYC), summing to 55 min.", "r²SCAN relaxation in a fixed cell, with its SCF unconverged, 3 runs (16 atoms, 126 k-points, spin-polarised): 1.7 to 1.9 min each on 16 vCPUs (AMD EPYC), summing to 5.5 min.", "r²SCAN relaxation in a fixed cell, stopped by an error (16 atoms, 126 k-points, spin-polarised): 2.0 min on 16 vCPUs (AMD EPYC).", "r²SCAN single point with band energies, 3 runs (16 atoms, 126 k-points, bands at 47 k-points, spin-polarised): 2.5 to 3.6 min each on 16 vCPUs (AMD EPYC), summing to 8.9 min.", "Together these used 19 vCPU-hours."]}}